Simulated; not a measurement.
{"property": "core-level binding energies and their shifts (XPS)", "surface": "bare Si(100), with buckled dimers (p(2×2))", "species": "AlMeCl2 (dichloro(methyl)aluminium), after a reaction on the surface. It is split into AlCl2 (bonded to the surface's Si) and CH3 (bonded to the surface's Si). Within the adsorbate 1 Al–C bond opened.", "structure_from": "r²SCAN+rVV10 in our DFT code relaxed it, after a search with a learned potential. That search was for the whole adsorbate and met this product on the way, so other products may lie lower, and the barrier to it wasn't calculated. In that functional it lies at -2.56 eV from the clean slab and the free adsorbate.", "series": ["Core levels of the products of the adsorption of the methylaluminium chlorides on bare Si(100), with buckled dimers (p(2×2)), changing the number of Cl", "Core levels of the products of the adsorption of compounds of Al on bare Si(100), with buckled dimers (p(2×2)), changing the ligands", "Core levels of the products of the adsorption of AlMeCl2 on Si(100), changing how the surface is ended"], "slab": "The slab was cut from the bulk crystal, with 7 atomic layers and an H-capped back. The lowest 2 layers and their H are held. Here its cell has 56 Si, 19 H, Al, C and 2 Cl in all, on 1.18 nm², which makes 0.85 of the added species per nm². The p(2×2) buckling stands in for the real face's closely related c(4×2).", "definition": "A binding energy is the energy that takes one electron out of that atom's core shell, with the other electrons relaxed and the nuclei held, as in the main line of an X-ray photoelectron spectrum (XPS). It counts from the clean face's vacuum level, with the substrate's own lines held where they are on the clean face, as spectra are aligned in practice. A measured spectrum counts from the sample's Fermi level, and so lies several eV lower, so it's the distances between the lines here, the substrate's included, that compare with one. A shift is this line less the other, so that a positive one is a higher binding energy. Its initial-state part is the change in the depth of the shell's Kohn–Sham level without a hole, and its final-state part is the rest, which is negative where the hole is better screened. Satellites, multiplets and vibrations are left out.", "method": "Plane-wave PAW DFT in VASP 6.6.1, in r²SCAN, HSE06 and PBEsol, all on that one structure, with a cutoff of 450 eV, real-space projectors, Gaussian smearing of 0.05 eV, a shifted 2×2 mesh, and the Coulomb kernel cut off across the vacuum. The PAW files are Si_GW, H, Al_GW, C and Cl_GW. Each energy is the difference of two self-consistent total energies, with and without the hole (ΔSCF). The hole is spherical and has no spin, and the rest of the core is frozen. The runs have no spin. The electron leaves the slab. Our own classical correction turns the thin slab, with a hole in every cell, into a thick solid with one hole. It treats the hole as a charge in a layered dielectric (after Komsa and Pasquarello, Phys. Rev. Lett. 110, 095505, 2013), whose permittivity is the slab's own answer to a field in r²SCAN. With a hole the bands' fillings are held, with few or no empty bands, so VASP's warnings of too few bands and of their order are expected. The energy is minimised until a step gains under 3 meV, or for at most 16 steps (twice, if those still gain over 30), in PBEsol from the ground state's orbitals, and then in each other functional from the last one's. That aims at the state which grows out of the ground state, though where the hole pulls an empty level down, electrons can drift into it. HSE06 took one point of that mesh, plus r²SCAN's change from there to the whole mesh. Charges are Bader's, from critic2, and count the hole's own. They're only a rough guide to a shift, since a hole makes its atom's basin swell, and the border between two atoms of one element moves easily. So a species' gain of Bader electrons overstates what the hole draws from the slab, most of all where its atom is bonded to the surface. A bond here is a distance within about 0.4 Å of the sum of two covalent radii. For H that is 0.3 Å, so a line's fragment may be named without an H that bridges to the surface.", "scale": "The calculation gives only differences, so each functional is made to match one measured line of each element, which no shift depends on: Al 2p3/2 at 72.7 eV from the Fermi level in aluminium (as given by Preobrajenski et al., 2021), with HSE06 made to match r²SCAN on AlCl3 gas instead; C 1s at 290.84 eV in CH4 gas (as given by Wang and Chong, 2025); Cl 2p3/2 at 207.39 eV in HCl gas (as given by Beach, 1985); Si 2p3/2 at 107.1 eV in SiH4 gas (our estimate from the 107.3 eV that Ozaki et al., 2016 give for Si 2p, which we take for the doublet's centre). ", "known_errors": "Our lab check was on bare and ended faces of Si, Ge, diamond and SiC, small organic molecules on Si and Ge, and bare III–V faces. r²SCAN missed 31 measured shifts between two lines of one element in one sample by 0.12 eV on average, or 25% of their mean size (HSE06 by 0.12 eV and PBEsol by 0.14 eV), and by 0.6 at most, and had the right sign in 24 of the 25 of 0.2 eV or more. It missed 6 distances between lines of unlike elements by 0.17 eV on average, or 0.06% (HSE06 by 0.16 eV and PBEsol by 0.24 eV), and by 0.3 at most. In a change of those from one species or surface to another it missed by 0.23 eV, or 25% of the changes' mean size. That met our own marks. It had no case like this one, with such a species on this sort of substrate, so these values' errors may be larger. The scale of Al is set in a metallic crystal, and carries over to other materials less well. On such scales r²SCAN's binding energies of gases were off from measurements by -0.1 to +0.1 eV for Sn, -1.2 to -0.3 eV for Ti, -1.1 to -0.3 eV for Cr, +0.3 to +0.4 eV for Fe and +0.2 to +0.9 eV for Co (at most 0.3%), and no other element was tested. A distance between such a line and another element's has that error too, and shifts between like compounds should be surer. On the molecules by which we chose the PAW files, r²SCAN's shifts differed on average from those of all-electron PySCF, whose whole core relaxes, by 0.15 eV for Al (6%; 6 molecules; 0.09 eV in the final-state part alone), 0.05 eV for C (1%; 10 molecules; 0.03 eV in the final-state part alone), 0.09 eV for Cl (3%; 7 molecules; 0.03 eV in the final-state part alone) and 0.18 eV for Si (7%; 6 molecules; 0.11 eV in the final-state part alone). In tests on a few insulators and semiconductors, a line moved by 0.03 eV on average and 0.16 at most with the holes twice as far apart, at the same coverage (21 holes, in PBEsol); by 0.03 eV on average and 0.10 at most with a thicker slab (9 holes, in PBEsol); by 0.01 eV on average and 0.08 at most with a finer k-mesh (15 holes, in PBEsol); by 0.03 eV on average and 0.13 at most with a cutoff of 600 eV and exact projectors (9 holes, in r²SCAN). No shift of a surface species from a free molecule was checked against measurements, and such a one also has the error of the face's vacuum level. The lines are for this coverage, and include the field of the species in the other cells. In three PBEsol tests outside metals, a quarter of the coverage moved a line by 0.14 to 0.37 eV, or 14 to 27% of the species' change to the vacuum level. A line also depends on its structure: bonds 0.02 Å shorter moved one molecule's Hf 4f by 0.22 eV.", "substrate": {"about": "Its own lines are of a hole on one atom near the clean slab's middle, which is only 4 Å under its outermost atoms, moved by their initial-state shifts to the mean of that element's atoms there.", "binding_energy_eV": {"Si 2p3/2": {"r²SCAN": 104.24, "HSE06": 104.29, "PBEsol": 104.34}}, "standard_deviation_of_those_atoms'_levels_in_r²SCAN_eV": {"Si": 0.17}, "electronic_permittivity_in_the_slab's_middle_in_r²SCAN": 12.4, "change_of_the_vacuum_level_from_the_clean_face's_in_r²SCAN_eV": -0.14}, "lines": [{"line": "Al 2p3/2", "atom": "Al1", "which_is": "Al in AlCl2, bonded to 2 Cl, and to Si of the surface", "atoms_like_it_with_itself": 1, "bond_lengths_ang": {"Cl": [2.09, 2.11], "surface Si": [2.39]}, "height_over_the_clean_face's_outermost_heavy_atom_ang": 1.5, "binding_energy_eV": {"r²SCAN": 79.75, "HSE06": 79.79, "PBEsol": 79.49}, "shifts": [{"from": "free AlMeCl2's Al bonded to C and 2 Cl", "eV": {"r²SCAN": -1.8, "HSE06": -1.75, "PBEsol": -1.89}, "initial-state_part_in_r²SCAN_eV": 0.77, "final-state_part_in_r²SCAN_eV": -2.57}], "in_r²SCAN": {"bader_charge_without_and_with_the_hole_e": [2.1, 1.29], "species'_gain_of_bader_electrons_with_the_hole": 1.37, "correction_for_the_hole's_images_already_included_eV": 2.57}}, {"line": "C 1s", "atom": "C2", "which_is": "C in CH3, bonded to 3 H, and to Si of the surface", "atoms_like_it_with_itself": 1, "bond_lengths_ang": {"H": [1.09, 1.09, 1.09], "surface Si": [1.88]}, "height_over_the_clean_face's_outermost_heavy_atom_ang": 1.5, "binding_energy_eV": {"r²SCAN": 288.85, "HSE06": 288.84, "PBEsol": 288.85}, "shifts": [{"from": "free AlMeCl2's C bonded to 3 H and Al", "eV": {"r²SCAN": -1.52, "HSE06": -1.58, "PBEsol": -1.62}, "initial-state_part_in_r²SCAN_eV": 0.46, "final-state_part_in_r²SCAN_eV": -1.98}], "in_r²SCAN": {"bader_charge_without_and_with_the_hole_e": [-0.62, -1.4], "species'_gain_of_bader_electrons_with_the_hole": 0.25, "correction_for_the_hole's_images_already_included_eV": 2.64}}, {"line": "Cl 2p3/2", "atom": "Cl3", "which_is": "Cl in AlCl2, bonded to Al", "atoms_like_it_with_itself": 2, "bond_lengths_ang": {"Al": [2.09]}, "height_over_the_clean_face's_outermost_heavy_atom_ang": 2.7, "binding_energy_eV": {"r²SCAN": 204.58, "HSE06": 204.56, "PBEsol": 204.49}, "shifts": [{"from": "free AlMeCl2's Cl bonded to Al", "eV": {"r²SCAN": -1.31, "HSE06": -1.33, "PBEsol": -1.42}, "initial-state_part_in_r²SCAN_eV": 0.5, "final-state_part_in_r²SCAN_eV": -1.81}], "in_r²SCAN": {"bader_charge_without_and_with_the_hole_e": [-0.8, -0.01], "species'_gain_of_bader_electrons_with_the_hole": 0.36, "range_of_the_like_atoms'_initial-state_shifts_from_this_one_eV": [0.0, 0.16], "correction_for_the_hole's_images_already_included_eV": 2.87}}, {"line": "Si 2p3/2", "atom": "Si4", "which_is": "surface Si bonded to 3 Si, and to C of the species", "atoms_like_it_with_itself": 1, "bond_lengths_ang": {"Si": [2.37, 2.37, 2.42], "species C": [1.88]}, "height_over_the_clean_face's_outermost_heavy_atom_ang": -0.2, "binding_energy_eV": {"r²SCAN": 104.47, "HSE06": 104.52, "PBEsol": 104.55}, "shifts": [{"from": "the substrate's own line", "eV": {"r²SCAN": 0.23, "HSE06": 0.23, "PBEsol": 0.21}, "initial-state_part_in_r²SCAN_eV": 0.0, "final-state_part_in_r²SCAN_eV": 0.23}], "in_r²SCAN": {"bader_charge_without_and_with_the_hole_e": [0.81, -0.61], "correction_for_the_hole's_images_already_included_eV": 2.39}}, {"line": "Si 2p3/2", "atom": "Si5", "which_is": "surface Si bonded to 3 Si, and to Al of the species", "atoms_like_it_with_itself": 1, "bond_lengths_ang": {"Si": [2.35, 2.38, 2.42], "species Al": [2.39]}, "height_over_the_clean_face's_outermost_heavy_atom_ang": -0.3, "binding_energy_eV": {"r²SCAN": 104.36, "HSE06": 104.45, "PBEsol": 104.47}, "shifts": [{"from": "the substrate's own line", "eV": {"r²SCAN": 0.11, "HSE06": 0.16, "PBEsol": 0.13}, "initial-state_part_in_r²SCAN_eV": 0.05, "final-state_part_in_r²SCAN_eV": 0.06}], "in_r²SCAN": {"bader_charge_without_and_with_the_hole_e": [-0.52, -1.58], "correction_for_the_hole's_images_already_included_eV": 2.41}}], "agreement_of_the_functionals": {"shifts_whose_sign_they_agree_on": 5, "shifts_whose_sign_they_disagree_on": 0, "their_mean_span": "0.08 eV, or 8% of the shifts' mean size"}, "clean_face's_top_atoms'_binding_energies_in_r²SCAN_eV": ["Si bonded to 3 Si, 0.0 Å deep: 103.74", "Si bonded to 4 Si, 1.5 Å deep: 104.27", "Si bonded to 3 Si, 0.7 Å deep: 104.46"], "structure": {"about": "In Å, with z along the outward normal. The atoms with lines are numbered, and the rest of the species and the slab's nearest atoms follow.", "cell_ang": [[10.872, 0.0, 0.0], [0.0, 10.872, 0.0], [0.0, 0.0, 22.0]], "atoms": ["Al1 0.00 0.00 0.00", "C2 -2.75 3.63 0.00", "Cl3 -1.52 -0.88 1.14", "Si4 -2.27 3.16 -1.76", "Si5 -0.53 1.48 -1.79", "H -1.90 4.04 0.55", "H -3.13 2.75 0.54", "H -3.54 4.38 -0.02", "Cl 1.94 -0.77 0.28", "Si 1.29 2.31 -3.04", "Si -1.23 4.91 -2.98", "Si -4.01 2.14 -2.99", "Si -1.40 -0.33 -3.07", "Si 3.42 -2.50 -2.21", "Si -0.02 3.63 -4.52", "Si -2.73 0.95 -4.55"]}, "run_times": ["the ground state of a slab in VASP, in PBEsol and then r²SCAN, with its answer to a field (79 atoms): 552 s on 16 vCPUs (AMD EPYC).", "the ground state of a slab in VASP, in PBEsol and then r²SCAN and then HSE06 (79 atoms): 414 s on 16 vCPUs (AMD EPYC).", "a core hole of a slab in VASP, in PBEsol and then r²SCAN, 5 runs (79 atoms): 161 to 313 s each on 16 vCPUs (AMD EPYC, Intel Xeon).", "a core hole of a slab in VASP, in PBEsol and then r²SCAN and then HSE06, 5 runs (79 atoms): 289 to 438 s each on 16 vCPUs (AMD EPYC, Intel Xeon)."]}